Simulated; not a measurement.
{"material": "In(101) on LaGaO₃(010) (orthorhombic perovskite structure)", "family": "metal films on oxides and halides", "design": {"metal": "In(101)", "substrate": "LaGaO3(010)"}, "interface": "In(101) on LaGaO₃(010) (orthorhombic perovskite structure)", "metal_structure": "body-centred tetragonal", "model": "A clean film on a clean face, at 0 K. It is strained to a common cell with at least six of its atoms to a layer, and never to a smaller one or a multiple of that, even where the two lattices match, so it usually meets the face at many different sites. The work of adhesion is the work to part them, or twice the metal's surface energy if that is less. The contact angle follows from it by the Young–Dupré equation.", "method": "r²SCAN+rVV10 with PAW at 450 eV, in the DFT code. The learned potential PET-MAD searched for the face's reconstruction and the film's placing, and DFT relaxed the lowest that it found, with the ceramic's lower half held and the film's outer layers rigid. There is no dipole correction. The ceramic's surface energy is that of the lowest reconstruction that PET-MAD found in short searches of the face's smallest cell and of larger ones, by r²SCAN+rVV10, with its own PAW datasets and a smooth cutoff centred on 540 eV. It was relaxed on the slab's top, and the underside's share was taken off, so that the value is for a slab with it on both faces. A longer search might lower it. Each material's crystal, the ceramic's surface energy, the metal's and an insulator's band edges were calculated once beforehand, and aren't among this design's timed runs. The crystals and edges are from the DFT code, and a surface energy whose method isn't given above is from the DFT code.", "check_against_measurements": {"summary": "The work of adhesion was compared with published wetting, mostly read at second hand (Harding 1970, Ogino 1973, Li 1992, Gladkikh 2015, and others). Nearly all is of liquid drops, whose works were divided by 0.78, the median ratio of the liquids' measured tensions to the calculated surface energies. On 46 pairs, changes were 0.73 J/m² off, against 0.84 for predicting none, but changes of substrate alone were no better than predicting none, and Fe, Co and Ni on silica came out about 1 J/m² too low. So the least change is supported only for a change of metal. A single contact angle, fitted to all pairs, does better, at 0.60. Pairs that reacted in the laboratory were left out, though some are allowed here, such as Ti on MgO. The angle was not scored, and the height and the barrier are unchecked. Three pairs that were found later, on Y₂O₃ and BaTiO₃, were missed by 0.4 to 0.6 J/m², and leave those figures nearly as they are. Only 16 of the listed crystals were compared, so the rest are unchecked, as are films of Sb, Bi and compounds.", "properties": {"work of adhesion": {"bar": "missed, with an error in a change of 0.73 J/m² where at most 0.45 was allowed, and 73% of signs right where 80% were needed", "least_change_taken_as_resolved": "0.8 J/m²"}}, "failed": {"a work of adhesion's change between two substrates": "an error in a change of 0.68 J/m², against a bar of 0.45 and 0.60 for predicting no change"}}, "warnings": ["This face is polar, so half of its outermost plane was moved to the slab's other side. A real one may be compensated otherwise."], "caution": "Some of these results are doubtful; see the notes after them.", "work_of_adhesion_J_per_m2": null, "work_to_part_J_per_m2": null, "work_to_part_before_sides_relax_J_per_m2": null, "work_to_part_by_PET_MAD_J_per_m2": null, "given_back_as_sides_relax_J_per_m2": null, "contact_angle_degrees": null, "metal_surface_energy_J_per_m2": 0.52, "ceramic_surface_energy_mean_of_both_faces_J_per_m2": 1.6, "first_layer_above_highest_ceramic_atom_angstrom": 1.79, "first_layer_to_nearest_ceramic_atom": {"In–Ga": {"least_angstrom": 2.63, "mean_angstrom": 3.11, "film_atoms": 10, "film_atoms_near_the_least": 3, "near_means_within_angstrom": 0.35}, "In–O": {"least_angstrom": 2.16, "mean_angstrom": 2.78, "film_atoms": 10, "film_atoms_near_the_least": 6, "near_means_within_angstrom": 0.35}, "In–La": {"least_angstrom": 3.71, "mean_angstrom": 4.23, "film_atoms": 10, "film_atoms_near_the_least": 4, "near_means_within_angstrom": 0.35}}, "in_the_top_angstrom_of_a_cell_of_the_bare_face": "2 O and 1 Ga, for the reconstruction under the film", "area_angstrom2": 90.6, "film_principal_strains": [-0.0014, -0.0453], "angle_as_laid_between_film_shortest_in_plane_bond_and_face_shortest_repeat_degrees": 30.8, "k_mesh": [5, 2, 1], "electron_barrier_with_HSE06_edges_eV": null, "ceramic_HSE06_gap_on_its_mesh_eV": 5.53, "barrier_range_over_the_middle_atoms_eV": null, "barrier_definition": "The bulk's HSE06 conduction edge, lined up on the electrostatic potential at the slab's middle atoms, less the slab's r²SCAN+rVV10 Fermi level. The range is the span of those atoms' line-ups. That span is between single sites of a thin, relaxed slab, and isn't the mean's error. In 173 test designs the innermost atoms alone moved the mean by at most about 0.25 eV.", "bulk_HSE06_and_r2SCAN_edges_seconds_on_16_CPUs": 175, "crystals": ["LaGaO₃ is indexed in Pnma, with a = 5.481 Å, b = 7.755 Å, c = 5.508 Å, as DFT relaxed it. It started from the Crystallography Open Database's entry 1526869, which PET-MAD relaxed first."], "structure_relaxed_by_PET_MAD": {"cell_angstrom": [[-5.508, 0.0, 0.0], [0.0, -16.443, 0.0], [0.0, 0.0, 37.541]], "elements": ["Ga", "Ga", "Ga", "O", "O", "O", "O", "O", "O", "La", "La", "La", "La", "La", "La", "O", "O", "O", "O", "O", "O", "O", "O", "O", "O", "O", "O", "Ga", "Ga", "Ga", "Ga", "Ga", "Ga", "O", "O", "O", "O", "O", "O", "La", "La", "La", "La", "La", "La", "O", "O", "O", "O", "O", "O", "O", "O", "O", "O", "O", "O", "Ga", "Ga", "Ga", "Ga", "Ga", "Ga", "O", "O", "O", "O", "O", "O", "La", "La", "La", "La", "La", "La", "O", "O", "O", "O", "O", "O", "O", "O", "O", "O", "O", "O", "Ga", "Ga", "Ga", "Ga", "Ga", "Ga", "O", "O", "O", "O", "O", "O", "La", "La", "La", "La", "La", "La", "O", "O", "O", "O", "O", "O", "O", "O", "O", "O", "O", "O", "Ga", "Ga", "Ga", "In", "In", "In", "In", "In", "In", "In", "In", "In", "In", "In", "In", "In", "In", "In", "In", "In", "In", "In", "In", "In", "In", "In", "In", "In", "In", "In", "In", "In", "In", "In", "In", "In", "In", "In", "In", "In", "In", "In", "In"], "positions_angstrom": [[-3.056, -7.952, 5.793], [-3.056, -2.47, 5.793], [-3.056, -13.433, 5.793], [-4.305, -9.14, 6.017], [-4.305, -3.659, 6.017], [-4.305, -14.622, 6.017], [-2.626, -6.322, 5.5], [-2.626, -0.841, 5.5], [-2.626, -11.803, 5.5], [-2.765, -10.763, 7.557], [-2.765, -5.282, 7.557], [-2.765, -16.244, 7.557], [-0.005, -8.082, 7.788], [-0.005, -2.601, 7.788], [-0.005, -13.563, 7.788], [-0.364, -5.63, 7.71], [-0.364, -0.149, 7.71], [-0.364, -11.111, 7.71], [-2.316, -8.26, 7.572], [-2.316, -2.779, 7.572], [-2.316, -13.741, 7.572], [-3.9, -6.669, 9.303], [-3.9, -1.188, 9.303], [-3.9, -12.15, 9.303], [-4.266, -9.396, 9.35], [-4.266, -3.915, 9.35], [-4.266, -14.877, 9.35], [-2.745, -8.2, 9.644], [-2.745, -2.719, 9.644], [-2.745, -13.682, 9.644], [-5.502, -10.956, 9.578], [-5.502, -5.475, 9.578], [-5.502, -16.438, 9.578], [-1.515, -9.705, 9.857], [-1.515, -4.224, 9.857], [-1.515, -15.186, 9.857], [-1.212, -7.02, 9.954], [-1.212, -1.539, 9.954], [-1.212, -12.501, 9.954], [-2.72, -5.584, 11.526], [-2.72, -0.103, 11.526], [-2.72, -11.066, 11.526], [-0.019, -8.338, 11.596], [-0.019, -2.857, 11.596], [-0.019, -13.819, 11.596], [-5.131, -10.913, 11.536], [-5.131, -5.432, 11.536], [-5.131, -16.394, 11.536], [-3.13, -8.176, 11.57], [-3.13, -2.695, 11.57], [-3.13, -13.657, 11.57], [-1.256, -6.974, 13.217], [-1.256, -1.493, 13.217], [-1.256, -12.455, 13.217], [-1.498, -9.715, 13.217], [-1.498, -4.234, 13.217], [-1.498, -15.196, 13.217], [0.0, -10.962, 13.499], [0.0, -5.481, 13.499], [0.0, 0.0, 13.499], [-2.754, -8.222, 13.499], [-2.754, -2.74, 13.499], [-2.754, -13.703, 13.499], [-4.24, -9.482, 13.817], [-4.244, -4.003, 13.805], [-4.246, -14.965, 13.795], [-4.016, -6.746, 13.803], [-4.023, -1.267, 13.784], [-4.025, -12.222, 13.798], [-2.792, -10.847, 15.455], [-2.778, -5.358, 15.439], [-2.793, -16.354, 15.409], [-5.455, -8.092, 15.478], [-5.47, -2.645, 15.469], [-5.482, -13.594, 15.421], [-0.363, -5.535, 15.464], [-0.385, -0.069, 15.426], [-0.383, -11.004, 15.455], [-2.364, -8.293, 15.516], [-2.384, -2.78, 15.486], [-2.394, -13.746, 15.459], [-3.929, -6.67, 17.12], [-3.985, -1.196, 17.108], [-4.026, -12.224, 17.115], [-4.284, -9.469, 17.154], [-4.271, -3.968, 17.139], [-4.288, -14.978, 17.094], [-2.743, -8.251, 17.486], [-2.748, -2.752, 17.46], [-2.763, -13.737, 17.389], [-5.493, -10.968, 17.371], [-5.464, -5.481, 17.403], [-5.527, -0.027, 17.334], [-1.51, -9.808, 17.794], [-1.5, -4.301, 17.721], [-1.498, -15.24, 17.648], [-1.114, -7.025, 17.768], [-1.171, -1.528, 17.723], [-1.221, -12.48, 17.68], [-2.647, -5.672, 19.329], [-2.774, -0.125, 19.275], [-2.604, -11.27, 19.437], [0.004, -8.45, 19.428], [0.012, -2.851, 19.459], [0.05, -13.824, 19.216], [-4.973, -11.041, 19.489], [-4.963, -5.324, 19.492], [-5.199, -16.301, 19.494], [-3.126, -8.073, 19.365], [-3.126, -2.556, 19.33], [-3.15, -13.738, 19.286], [-5.779, -7.258, 21.394], [-5.201, -1.794, 21.552], [-6.629, -12.707, 20.99], [-1.354, -9.922, 21.068], [-1.457, -4.443, 21.028], [-1.895, -16.282, 21.412], [-0.011, -11.217, 21.361], [0.101, -5.456, 21.393], [-0.022, 0.024, 21.398], [-5.057, -2.029, 23.722], [-7.786, -3.676, 22.874], [-4.908, -4.998, 24.014], [-7.762, -6.604, 24.217], [-5.04, -8.091, 23.302], [-7.825, -9.457, 22.948], [-4.117, -11.758, 23.558], [-7.274, -13.508, 22.932], [-4.673, -14.849, 23.482], [-7.915, -0.536, 23.441], [-8.984, -1.74, 26.673], [-6.242, -3.418, 26.591], [-8.895, -5.064, 26.722], [-6.003, -7.073, 26.68], [-8.817, -8.624, 26.643], [-6.227, -10.245, 25.5], [-9.104, -11.714, 26.523], [-6.404, -13.298, 26.652], [-9.111, -14.966, 26.416], [-6.298, -0.067, 26.06], [-9.849, -0.218, 29.342], [-7.095, -1.863, 29.342], [-9.849, -3.507, 29.342], [-7.095, -5.151, 29.342], [-9.849, -6.796, 29.342], [-7.095, -8.44, 29.342], [-9.849, -10.084, 29.342], [-7.095, -11.729, 29.342], [-9.849, -13.373, 29.342], [-7.095, -15.017, 29.342], [-5.17, -2.022, 32.041], [-7.924, -3.667, 32.041], [-5.17, -5.311, 32.041], [-7.924, -6.955, 32.041], [-5.17, -8.6, 32.041], [-7.924, -10.244, 32.041], [-5.17, -11.888, 32.041], [-7.924, -13.533, 32.041], [-5.17, -15.177, 32.041], [-7.924, -0.378, 32.041]]}, "structure_relaxed_by_DFT": {"cell_angstrom": [[-5.508, 0.0, 0.0], [0.0, -16.443, 0.0], [0.0, 0.0, 37.541]], "elements": ["Ga", "Ga", "Ga", "O", "O", "O", "O", "O", "O", "La", "La", "La", "La", "La", "La", "O", "O", "O", "O", "O", "O", "O", "O", "O", "O", "O", "O", "Ga", "Ga", "Ga", "Ga", "Ga", "Ga", "O", "O", "O", "O", "O", "O", "La", "La", "La", "La", "La", "La", "O", "O", "O", "O", "O", "O", "O", "O", "O", "O", "O", "O", "Ga", "Ga", "Ga", "Ga", "Ga", "Ga", "O", "O", "O", "O", "O", "O", "La", "La", "La", "La", "La", "La", "O", "O", "O", "O", "O", "O", "O", "O", "O", "O", "O", "O", "Ga", "Ga", "Ga", "Ga", "Ga", "Ga", "O", "O", "O", "O", "O", "O", "La", "La", "La", "La", "La", "La", "O", "O", "O", "O", "O", "O", "O", "O", "O", "O", "O", "O", "Ga", "Ga", "Ga", "In", "In", "In", "In", "In", "In", "In", "In", "In", "In", "In", "In", "In", "In", "In", "In", "In", "In", "In", "In", "In", "In", "In", "In", "In", "In", "In", "In", "In", "In", "In", "In", "In", "In", "In", "In", "In", "In", "In", "In"], "positions_angstrom": [[-3.056, -7.952, 5.793], [-3.056, -2.47, 5.793], [-3.056, -13.433, 5.793], [-4.305, -9.14, 6.017], [-4.305, -3.659, 6.017], [-4.305, -14.622, 6.017], [-2.626, -6.322, 5.5], [-2.626, -0.841, 5.5], [-2.626, -11.803, 5.5], [-2.765, -10.763, 7.557], [-2.765, -5.282, 7.557], [-2.765, -16.244, 7.557], [-0.005, -8.082, 7.788], [-0.005, -2.601, 7.788], [-0.005, -13.563, 7.788], [-0.364, -5.63, 7.71], [-0.364, -0.149, 7.71], [-0.364, -11.111, 7.71], [-2.316, -8.26, 7.572], [-2.316, -2.779, 7.572], [-2.316, -13.741, 7.572], [-3.9, -6.669, 9.303], [-3.9, -1.188, 9.303], [-3.9, -12.15, 9.303], [-4.266, -9.396, 9.35], [-4.266, -3.915, 9.35], [-4.266, -14.877, 9.35], [-2.745, -8.2, 9.644], [-2.745, -2.719, 9.644], [-2.745, -13.682, 9.644], [-5.502, -10.956, 9.578], [-5.502, -5.475, 9.578], [-5.502, -16.438, 9.578], [-1.515, -9.705, 9.857], [-1.515, -4.224, 9.857], [-1.515, -15.186, 9.857], [-1.212, -7.02, 9.954], [-1.212, -1.539, 9.954], [-1.212, -12.501, 9.954], [-2.72, -5.584, 11.526], [-2.72, -0.103, 11.526], [-2.72, -11.066, 11.526], [-0.019, -8.338, 11.596], [-0.019, -2.857, 11.596], [-0.019, -13.819, 11.596], [-5.131, -10.913, 11.536], [-5.131, -5.432, 11.536], [-5.131, -16.394, 11.536], [-3.13, -8.176, 11.57], [-3.13, -2.695, 11.57], [-3.13, -13.657, 11.57], [-1.256, -6.974, 13.217], [-1.256, -1.493, 13.217], [-1.256, -12.455, 13.217], [-1.498, -9.715, 13.217], [-1.498, -4.234, 13.217], [-1.498, -15.196, 13.217], [0.0, -10.962, 13.499], [0.0, -5.481, 13.499], [0.0, 0.0, 13.499], [-2.754, -8.222, 13.499], [-2.754, -2.74, 13.499], [-2.754, -13.703, 13.499], [-4.248, -9.469, 13.788], [-4.25, -3.993, 13.776], [-4.251, -14.953, 13.764], [-4.01, -6.733, 13.782], [-4.013, -1.255, 13.757], [-4.017, -12.21, 13.766], [-2.779, -10.85, 15.436], [-2.769, -5.355, 15.453], [-2.777, -16.358, 15.402], [-5.464, -8.089, 15.46], [-5.474, -2.637, 15.448], [-5.489, -13.601, 15.402], [-0.369, -5.523, 15.453], [-0.381, -0.049, 15.402], [-0.385, -11.005, 15.43], [-2.358, -8.282, 15.481], [-2.374, -2.787, 15.462], [-2.384, -13.741, 15.427], [-3.95, -6.689, 17.072], [-3.983, -1.198, 17.058], [-4.02, -12.225, 17.054], [-4.27, -9.478, 17.088], [-4.278, -3.935, 17.087], [-4.273, -14.967, 17.04], [-2.757, -8.244, 17.444], [-2.738, -2.751, 17.446], [-2.764, -13.727, 17.354], [-5.481, -10.975, 17.351], [-5.445, -5.465, 17.405], [-5.504, -0.015, 17.316], [-1.503, -9.796, 17.73], [-1.522, -4.316, 17.729], [-1.494, -15.226, 17.597], [-1.143, -7.02, 17.736], [-1.174, -1.517, 17.644], [-1.23, -12.476, 17.634], [-2.554, -5.749, 19.417], [-2.737, -0.085, 19.254], [-2.616, -11.233, 19.376], [-0.006, -8.452, 19.351], [0.056, -2.786, 19.369], [0.048, -13.815, 19.175], [-4.988, -11.055, 19.389], [-4.885, -5.316, 19.376], [-5.183, -16.318, 19.378], [-3.165, -8.136, 19.324], [-3.1, -2.462, 19.308], [-3.162, -13.725, 19.242], [-6.301, -7.072, 21.076], [-5.228, -1.711, 21.481], [-6.658, -12.672, 20.895], [-1.313, -9.884, 20.98], [-1.348, -4.235, 20.914], [-1.797, -16.007, 21.35], [-0.017, -11.212, 21.292], [0.069, -5.439, 21.218], [0.066, 0.118, 21.322], [-4.849, -1.971, 23.62], [-7.464, -3.384, 22.808], [-4.474, -4.912, 23.605], [-7.442, -6.359, 24.062], [-5.074, -7.933, 22.997], [-7.85, -9.194, 22.76], [-3.935, -11.65, 23.376], [-7.267, -13.662, 22.73], [-4.571, -14.736, 23.378], [-7.775, -0.359, 23.418], [-9.03, -1.825, 26.478], [-6.391, -3.614, 26.293], [-9.118, -5.161, 26.502], [-6.095, -7.231, 26.519], [-8.881, -8.695, 26.361], [-6.207, -10.302, 25.241], [-9.021, -11.756, 26.365], [-6.347, -13.321, 26.352], [-9.053, -15.002, 26.257], [-6.276, -0.18, 26.1], [-10.079, -0.203, 29.122], [-7.325, -1.847, 29.122], [-10.079, -3.491, 29.122], [-7.325, -5.136, 29.122], [-10.079, -6.78, 29.122], [-7.325, -8.424, 29.122], [-10.079, -10.068, 29.122], [-7.325, -11.713, 29.122], [-10.079, -13.357, 29.122], [-7.325, -15.001, 29.122], [-5.4, -2.007, 31.821], [-8.154, -3.651, 31.821], [-5.4, -5.295, 31.821], [-8.154, -6.94, 31.821], [-5.4, -8.584, 31.821], [-8.154, -10.228, 31.821], [-5.4, -11.872, 31.821], [-8.154, -13.517, 31.821], [-5.4, -15.161, 31.821], [-8.154, -0.362, 31.821]]}, "notes_on_the_results": {"warnings": ["The film wasn't laid on the reconstruction whose surface energy is given, but on a costlier one. On the lower one its height, its structure and any barrier could differ a good deal."], "why_null": "Values of work_of_adhesion_J_per_m2, work_to_part_J_per_m2, work_to_part_before_sides_relax_J_per_m2, work_to_part_by_PET_MAD_J_per_m2, given_back_as_sides_relax_J_per_m2, contact_angle_degrees, electron_barrier_with_HSE06_edges_eV and barrier_range_over_the_middle_atoms_eV that aren't known to be sound are left out."}, "run_times": ["search of a film's placings with PET-MAD (160 atoms): 231 s on 16 vCPUs (AMD EPYC).", "r²SCAN+rVV10 relaxation of a slab, 5 runs (40 to 160 atoms): 68 to 1,563 s each on 16 vCPUs (AMD EPYC, Intel Xeon).", "r²SCAN+rVV10 levels of a slab (160 atoms): 384 s on 16 vCPUs (Intel Xeon)."]}